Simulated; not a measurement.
{"material": "amorphous Zn₇₉Sn₂₁ oxide", "nominal_atomic_percent": {"O": 54.75, "Sn": 9.5, "Zn": 35.75}, "how_its_cells_were_made": "The learned potential PET-MAD-S 1.6 cooled 6 melts of about 100 atoms (starting temperature 2900 to 3400 K) at 63 to 220 K/ps, with its pressure corrected to DFT's, to 45% of their starting temperature, and then to 300 K in a few ps. VASP, in r²SCAN+rVV10 without spin, then relaxed each glass's atoms and volume at 0 K. Springs kept the hot anions from pairing. So fast a quench leaves more disorder than a real glass has, and the composition may really crystallise or unmix.", "cell": "Number 2 of 6. One cell's values scatter about the glass's.", "atoms_in_the_cell": {"O": 56, "Sn": 10, "Zn": 36}, "structure": {"method": "A learned potential's quench, last relaxed in r²SCAN+rVV10 by our DFT code.", "cubic_cell_side_angstrom": 10.85, "positions_angstrom": {"O": [[0.15, 3.96, 6.2], [3.41, 3.44, 9.14], [7.09, 10.32, 1.36], [6.52, 9.68, 4.31], [7.19, 7.02, 4.86], [4.3, 0.95, 0.49], [4.02, 10.57, 5.79], [3.85, 7.13, 3.03], [9.23, 4.8, 9.52], [0.73, 4.15, 0.35], [0.23, 2.36, 8.5], [6.39, 2.08, 5.46], [9.76, 6.37, 4.33], [0.57, 10.8, 7.14], [6.45, 5.78, 1.89], [8.32, 8.99, 7.14], [9.66, 1.39, 5.84], [9.39, 5.41, 1.64], [9.42, 9.13, 4.71], [4.75, 8.37, 0.51], [1.53, 5.53, 8.73], [5.4, 1.86, 8.16], [1.7, 9.08, 4.79], [7.76, 4.42, 4.23], [1.84, 9.06, 0.09], [1.17, 7.47, 2.53], [8.28, 0.86, 3.29], [4.52, 3.81, 3.65], [5.09, 8.08, 7.19], [4.25, 4.28, 0.95], [2.73, 5.9, 5.83], [6.32, 2.66, 1.84], [8.22, 1.6, 8.32], [10.29, 3.06, 3.13], [10.82, 7.29, 6.78], [4.28, 1.05, 3.54], [0.7, 0.4, 10.53], [2.17, 8.61, 8.19], [5.14, 4.76, 6.54], [10.12, 9.85, 2.19], [10.49, 7.61, 10.41], [2.66, 2.59, 6.29], [6.53, 4.28, 9.61], [8.04, 7.88, 2.19], [9.25, 10.13, 9.9], [8.13, 5.88, 7.04], [6.13, 9.76, 9.35], [1.17, 1.23, 4.43], [2.33, 2.14, 1.78], [2.34, 6.46, 0.4], [4.39, 6.23, 9.09], [8.92, 2.24, 0.21], [1.44, 4.88, 3.42], [2.72, 10.0, 2.36], [7.39, 7.27, 10.06], [3.28, 0.27, 8.48]], "Sn": [[8.99, 7.39, 5.97], [10.65, 9.46, 0.32], [2.91, 8.13, 1.54], [3.22, 5.05, 10.21], [8.11, 9.72, 3.05], [0.23, 4.15, 9.3], [0.71, 2.0, 6.48], [8.11, 6.08, 3.14], [2.72, 10.74, 4.22], [4.27, 2.4, 2.04]], "Zn": [[1.42, 7.46, 9.57], [7.52, 5.79, 8.78], [10.02, 1.3, 3.86], [0.76, 5.71, 1.7], [2.25, 6.6, 4.07], [5.72, 0.47, 4.71], [3.83, 9.5, 7.53], [4.61, 5.46, 2.65], [5.29, 7.93, 9.35], [8.06, 3.12, 9.53], [5.2, 3.8, 8.2], [3.58, 4.07, 5.38], [2.26, 0.4, 0.89], [9.58, 10.33, 6.42], [6.14, 8.47, 5.67], [1.42, 2.98, 3.16], [1.02, 5.65, 6.72], [3.98, 1.37, 6.92], [6.55, 3.04, 3.8], [9.89, 3.49, 1.32], [6.26, 4.29, 0.65], [1.15, 8.82, 6.58], [7.73, 1.29, 1.42], [3.97, 1.66, 9.61], [8.02, 8.92, 9.09], [6.82, 5.21, 5.76], [0.15, 8.69, 3.6], [6.47, 7.62, 1.07], [4.09, 6.39, 7.11], [10.46, 4.56, 4.42], [1.53, 10.48, 8.89], [6.66, 0.54, 8.63], [9.87, 1.1, 9.58], [9.09, 6.42, 0.03], [7.95, 1.99, 6.43], [5.46, 10.24, 0.39]]}}, "density": {"method": "The volume that VASP's r²SCAN+rVV10 gave after the learned potential's quench.", "known_error": "It was 4% from the measured density (root mean square) in 45 oxide glasses and dense films.", "g_per_cm3": 5.77}, "thermal_conductivity": {"method": "Calculated by the harmonic theory of Allen and Feldman, in r²SCAN+rVV10 without spin, by our plane-wave PAW DFT code. That relaxed the cell's atoms again at its volume, to 0.003 eV/Å, and found its force constants by perturbation theory, at 500 eV and Γ. They were interpolated to 4×4×4 wavevectors, with the long-ranged forces of the Born charges. A mode's diffusivity sums its couplings to the others by the heat flux, and we gave that sum's delta function a Gaussian's standard deviation of 0.93 meV, which is four spacings of the lower half of the modes. The modes have Bose–Einstein statistics, and the structure is frozen at every temperature. Anharmonicity, the long free paths of sound waves, any electrons' heat and a film's interfaces are left out.", "known_error": "It usually reads low, and it failed its check on films. For about 55 bulk oxide glasses at room temperature, it gave a median 0.8 of the measured value, and 0.65 to 1.1 for eight in ten. About a quarter of those were measured as diffusivities, which we multiplied by our own heat capacities. For 19 oxide and nitride films the median was 0.8 too, but that range was 0.5 to 1.6, and it predicted the changes between one laboratory's films no better than assuming none. In–Zn and In–Ga–Zn oxides read 0.45 to 0.75, and no oxide of Hf or Zr could be checked. Other temperatures are nearly unchecked, and the cold values can be much lower still, as Si₃N₄'s was at 100 K.", "at_300_k_w_per_m_k": 0.754, "along_x_y_and_z_at_300_k_w_per_m_k": [0.674, 0.801, 0.786], "by_temperature_w_per_m_k": {"100 K": 0.452, "150 K": 0.577, "200 K": 0.66, "250 K": 0.716, "300 K": 0.754, "400 K": 0.799, "500 K": 0.824, "600 K": 0.838}}, "dielectric_response": {"method": "Perturbation theory in r²SCAN+rVV10 by our DFT code, on a shifted 2×2×2 mesh, with the ions' part from the harmonic modes at Γ. One soft mode can dominate that part in a cell.", "known_error": "These weren't themselves checked against measurements. In 356 oxide cells both constants were a median 2% above those of a method in VASP, whose static constant erred by about 25% against measured oxides. That one was 1.6 to 1.8 times too high for five of nine films with much La or Zr, and only 0.4 to 0.6 of the four highest measured constants, those of Nb₂O₅, SrTa₂O₆, LaLuO₃ and a bismuth borate.", "electronic_dielectric_constant": 4.27, "static_dielectric_constant": 13.1, "mean_born_charges_e": {"O": -2.05, "Sn": 3.89, "Zn": 2.11}}, "notes_on_the_results": {"remarks": ["2 of the 6 melts showed Bragg peaks at first, and ended amorphous only when cooled again, faster."]}, "run_times": ["r²SCAN+rVV10 relaxation, perturbation theory with a field and Allen–Feldman sums in our DFT code (102 atoms): 618 s on 16 vCPUs (AMD EPYC)."]}